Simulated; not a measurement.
{"formula": "FeGe2O4", "space_group": "P4_122", "property": "orbital make-up of the electronic states", "method": {"name": "r²SCAN+U (U = 2.5 eV on Fe), with Löwdin's projections of the states", "program": "our DFT code", "known_error": "In our tests on eleven compounds of Cr to Ni, VASP's U, which acts on other orbitals than our DFT code's, gave the d states 1 to 9 points more of the valence edge, in one made the lowest empty state another band's, and moved the d states' centre up by up to 0.4 eV and the anion's p down by up to 0.6 in the five where those were compared, while another choice of orbitals often changes a share by 10 to 60% of itself."}, "notes": ["Our DFT code projects the states on free atoms' orbitals, made orthogonal by Löwdin's method, and our own script averages over energy, so counts and shares are approximate.", "A shell's centre is the mean energy of the middle 80% of its filled states, over all its element's atoms, and its marks are the means around their 10% and 90% points. Its count includes its share of the bonds, so a formally empty shell has one too.", "What a shell has below the lowest energy that is counted, as in the 2s bands of N, O and F, is left out, so its count can be short.", "Energies are from the valence-band top, and states are counted down to −12 eV, or −17 for Ge 4s. A shell may have gaps between its marks, so its centre is a mean and needn't be a level. Weight in a distant band can pull a mark far out, and the centre too.", "The U lowers the filled states of the shell that it acts on and raises the empty ones, so these figures depend on its size.", "The shares of the highest filled and the lowest empty state are means over any states that are degenerate with them. Those within 0.3 eV can differ, since a flatter band nearby can outweigh that state.", "The rest of the states lies in shells that aren't named, such as most elements' outer s, or in no orbital, as between the atoms. Most metals' empty p shells aren't projected on, so their neighbours' counts and shares take in part of that weight.", "The remaining notes are on the crystal's structure and ground state.", "In our tests on oxides, the gap in r²SCAN with a U missed measured ones by 0.5 eV on average, and was about as often too wide as too narrow.", "r²SCAN+U can choose the wrong magnetic order, or give one to a crystal that really has none."], "caution": "The crystal's structure or ground state is in some doubt; see the notes after the results.", "values": {"filled_shells": {"Fe 3d": {"electrons_per_atom": 6.2, "centre_eV": -3.53, "lower_mark_eV": -6.0, "upper_mark_eV": -0.6}, "Ge 4s": {"electrons_per_atom": 1.2, "centre_eV": -6.58, "lower_mark_eV": -9.9, "upper_mark_eV": -0.5}, "Ge 4p": {"electrons_per_atom": 1.0, "centre_eV": -5.45, "lower_mark_eV": -7.7, "upper_mark_eV": -2.1}, "O 2p": {"electrons_per_atom": 5.0, "centre_eV": -4.46, "lower_mark_eV": -7.9, "upper_mark_eV": -1.8}}, "shares_within_0.3_eV_of_the_valence_band_top_percent": {"O 2p": 44, "Fe 3d": 28, "Ge 4s": 20, "Ge 4p": 5, "the rest": 3}, "shares_within_0.3_eV_of_the_conduction_band_bottom_percent": {"Ge 4p": 55, "Fe 3d": 16, "O 2p": 11, "Ge 4s": 11, "the rest": 7}, "shares_of_the_highest_filled_state_percent": {"O 2p": 61, "Ge 4s": 28, "Ge 4p": 5, "Fe 3d": 4, "the rest": 2}, "shares_of_the_lowest_empty_state_percent": {"Ge 4p": 58, "Fe 3d": 16, "Ge 4s": 11, "O 2p": 9, "the rest": 6}, "other_spins_edge_below_the_valence_band_top_eV": 0.11, "other_spins_edge_above_the_conduction_band_bottom_eV": 0.22, "top_and_bottom_have_opposite_spins": true}, "structure": {"cell": {"a": 6.386, "c": 8.177}, "sites": [["Fe", "4a", 0, 0.2535, 0], ["Ge", "4b", 0.5, 0.2638, 0], ["Ge", "4c", 0.2505, 0.2505, 0.375], ["O", "8d", 0.072, 0.2868, 0.7579], ["O", "8d", 0.29, 0.4882, 0.9878]], "relaxed_in": "r²SCAN+U (U = 2.5 eV on Fe)", "starting_structure": "a calculated one from the Open Quantum Materials Database"}, "ground_state": {"method": "r²SCAN+U", "program": "our DFT code", "energy_above_hull_meV_per_atom": 238, "magnetic_order": "ferromagnetic", "kind_of_order_is_decided_in_this_method": false}, "notes_on_the_results": {"notes": ["The remaining notes are on the crystal's structure and ground state.", "The magnetic order is undecided, since the lowest states are too close to rank with confidence.", "The gap depends on the order: in r²SCAN+U and on the same k-points, another state, with opposed spins and no net moment, has a gap that is 0.15 eV wider.", "The electrons with a U may settle in several states, and this is the lowest that a search found in this cell."]}, "run_times": {"this_property": ["Our DFT code, r²SCAN+U single point with density of states (28 atoms, 48 k-points, 567-point k-mesh for the density of states, spin-polarised): 2.4 min on 16 vCPUs (Intel Xeon)."]}}